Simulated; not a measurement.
{"formula": "MgTa2Co3Sb3", "space_group": "Cc", "property": "orbital make-up of the electronic states", "method": {"name": "r²SCAN, with Löwdin's projections of the states", "program": "our DFT code", "known_error": "In our tests on 61 crystals, our DFT code and VASP agreed within 0.05 eV on a centre and 1 point on a share nine times in ten, but another choice of orbitals often changes a share by 10 to 60% of itself, and typically moves a centre by 0.1 eV, or by 0.3 for an early metal's d and 0.7 for a metal's p."}, "notes": ["Our DFT code projects the states on free atoms' orbitals, made orthogonal by Löwdin's method, and our own script averages over energy, so counts and shares are approximate.", "A shell's centre is the mean energy of the middle 80% of its filled states, over all its element's atoms, and its marks are the means around their 10% and 90% points. Its count includes its share of the bonds, so a formally empty shell has one too.", "Energies are from the valence-band top, and states are counted down to −12 eV, or −17 for Ta 5d, Sb 5s and Sb 5p. A shell may have gaps between its marks, so its centre is a mean and needn't be a level. Weight in a distant band can pull a mark far out, and the centre too.", "The shares of the highest filled and the lowest empty state are means over any states that are degenerate with them. Those within 0.3 eV can differ, since a flatter band nearby can outweigh that state.", "The rest of the states lies in shells that aren't named, such as most elements' outer s, or in no orbital, as between the atoms. Most metals' empty p shells aren't projected on, so their neighbours' counts and shares take in part of that weight.", "These states are calculated without spin–orbit coupling, which would split Sb 5p and Ta 5d."], "caution": "The crystal's structure or ground state is in some doubt; see the notes after the results.", "structure": {"cell": {"a": 7.267, "b": 12.586, "c": 7.262, "beta": 109.48}, "sites": [["Mg", "4a", 0, 0.0851, 0], ["Ta", "4a", 0.001, 0.2512, 0.5054], ["Ta", "4a", 0.0058, 0.4168, 0.0053], ["Co", "4a", 0.3641, 0.4066, 0.1145], ["Co", "4a", 0.3718, 0.2408, 0.636], ["Co", "4a", 0.3954, 0.0833, 0.1363], ["Sb", "4a", 0.2443, 0.0793, 0.755], ["Sb", "4a", 0.2505, 0.2476, 0.2565], ["Sb", "4a", 0.262, 0.4188, 0.7498]], "relaxed_in": "r²SCAN", "starting_structure": "a calculated one from the Open Quantum Materials Database"}, "values": {"filled_shells": {"Ta 5d": {"electrons_per_atom": 4.1, "centre_eV": -2.39, "lower_mark_eV": -5.9, "upper_mark_eV": -0.6}, "Co 3d": {"electrons_per_atom": 8.1, "centre_eV": -1.61, "lower_mark_eV": -3.3, "upper_mark_eV": -0.6}, "Sb 5s": {"electrons_per_atom": 1.5, "centre_eV": -10.2, "lower_mark_eV": -11.2, "upper_mark_eV": -6.7}, "Sb 5p": {"electrons_per_atom": 3.8, "centre_eV": -3.76, "lower_mark_eV": -5.8, "upper_mark_eV": -1.1}}, "shares_within_0.3_eV_of_the_valence_band_top_percent": {"Co 3d": 53, "Ta 5d": 22, "Sb 5p": 15, "Sb 5s": 1, "the rest": 10}, "shares_within_0.3_eV_of_the_conduction_band_bottom_percent": {"Co 3d": 49, "Ta 5d": 32, "Sb 5p": 13, "Sb 5s": 1, "the rest": 5}, "shares_of_the_highest_filled_state_percent": {"Co 3d": 56, "Ta 5d": 19, "Sb 5p": 14, "Sb 5s": 1, "the rest": 10}, "shares_of_the_lowest_empty_state_percent": {"Co 3d": 55, "Ta 5d": 29, "Sb 5p": 11, "the rest": 4}}, "ground_state": {"method": "r²SCAN", "program": "our DFT code", "energy_above_hull_meV_per_atom": 0, "magnetic_order": "none"}, "notes_on_the_results": {"notes": ["The remaining notes are on the crystal's structure and ground state.", "Without spin–orbit coupling, a narrow gap in r²SCAN of a compound of Sb, Te, Hg or Tl can be too wide as well as too narrow."]}, "run_times": {"this_property": ["Our DFT code, r²SCAN single point with density of states (18 atoms, 4×4×4 k-mesh, 648-point k-mesh for the density of states): 2.2 min on 16 vCPUs (AMD EPYC)."]}}